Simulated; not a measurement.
{"formula": "HfPt5Sb", "space_group": "P4/mmm", "property": "electric field gradients and quadrupole couplings", "method": {"name": "r²SCAN", "program": "dft", "known_error": "These runs use's own PAW data, which differ from the ground state's."}, "notes": ["The gradients are for atoms at rest. Vzz is the tensor's principal value of largest size. A coupling is the size of eQVzz/h, for the isotope's tabulated quadrupole moment Q (Stone, IAEA, INDC(NDS)-0833, 2021). A site's number counts its element's sites in the structure's order.", "Spin–orbit coupling is left out, which can move the gradients at and beside Hf, Pt and Sb. In our tests it moved some heavy elements' by next to nothing, and Bi's in Bi₂Se₃ by over half."], "caution": "Some of these results are doubtful; see the notes after them.", "values": {"sites": {"Hf": {"Vzz_1e21_V_per_m2": -5.04, "asymmetry": 0.0, "isotope": "177Hf", "quadrupole_coupling_size_MHz": 410, "highest_NQR_line_MHz": 88.0}, "Pt1": {"Vzz_1e21_V_per_m2": -11.6, "asymmetry": 0.0, "Vzz_axis": "along c"}, "Pt2": {"Vzz_1e21_V_per_m2": 11.1, "asymmetry": 0.31, "Vzz_axis": "along c"}, "Sb": {"Vzz_1e21_V_per_m2": -1.21, "asymmetry": 0.0, "isotope": "121Sb", "quadrupole_coupling_size_MHz": 15.8, "highest_NQR_line_MHz": 4.75}}}, "structure": {"cell": {"a": 4.014, "c": 7.65}, "sites": [["Hf", "1a", 0, 0, 0], ["Pt", "1c", 0.5, 0.5, 0], ["Pt", "4i", 0, 0.5, 0.2591], ["Sb", "1d", 0.5, 0.5, 0.5]], "relaxed_in": "r²SCAN", "starting_structure": "a guess, made by putting other elements into another crystal's structure, and relaxing or resizing it with learned potentials"}, "ground_state": {"method": "r²SCAN", "program": "dft", "energy_above_hull_meV_per_atom": 11, "magnetic_order": "none"}, "notes_on_the_results": {"notes": ["By Löwdin's projections in the DFT code, Pt1's d orbitals hold 8.99 electrons, and dxy + dx²−y² − (dxz + dyz)/2 − dz² is −0.03, with z along the axis of Vzz; Pt2's d orbitals hold 9.02 electrons, and dxy + dx²−y² − (dxz + dyz)/2 − dz² is +0.01, with z along the axis of Vzz. These counts move charge from anions to cations, so they compare only between sites with like neighbours, and to about 0.03 electron. A positive imbalance makes Vzz more positive, but uneven p orbitals, which aren't counted, often outweigh it.", "The gradient at Pt1 and Pt2 is what is left of large parts that cancel.", "At Hf and Sb, a coarser mesh of k-points may change the gradient by up to a quarter, or by 0.04 × 10²¹ V/m² where it is small.", "We haven't compared a gradient at Pt1 and Pt2 with measurement, so the known error doesn't cover it."]}, "run_times": {"this_property": ["r²SCAN single point with electric field gradients (7 atoms, 3,150 k-points): 54 s on 4 vCPUs (Intel Xeon).", "r²SCAN single point with electric field gradients on a coarser k-mesh as a check (7 atoms, 1,452 k-points): 64 s on 4 vCPUs (Intel Xeon).", "r²SCAN single point (7 atoms, 720 k-points): 25 s on 4 vCPUs (AMD EPYC).", "Together these used 9.5 vCPU-minutes."]}}